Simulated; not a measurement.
{"material": "amorphous Si₀.₇Al₀.₃O₁.₅₉N₀.₁₈ on GaN", "family": "amorphous insulators on GaN and silicon carbide", "design": {"channel": "GaN", "host": "Si", "guest": "Al", "share": 0.3, "nitrogen": 0.1}, "what": "one periodic stack of amorphous Si₀.₇Al₀.₃O₁.₅₉N₀.₁₈ and GaN(0001), with two interfaces", "formula": "Al14Ga120H18N130O79Si32", "method": "Quenched from the melt with the learned potential PET-MAD, and partly relaxed in r²SCAN with the channel's inner planes held. The barriers use this stack's line-up, HSE06 edges for the channel, and dielectric-dependent PBE0 edges for the vibrating glass. The channel is two mirrored halves, whose backs are capped with hydrogen and face each other across a gap.", "check_against_measurements": {"summary": "Barriers for holes were compared with 18 photoemission values from three groups, mostly of simple oxides on GaN. A change of insulator within one group's values was 0.63 eV off, against 1.03 eV for predicting no change, but among the metal oxides alone it was hardly better than predicting no change. Barriers for electrons failed the same check (1.6 eV off, no better than no change), and oxynitrides, the interface's own dipole and the other properties are unchecked.", "properties": {"barrier for holes": {"bar": "missed, with an error in a change of 0.63 eV, where 0.5 was allowed and predicting no change gives 1.03", "least_change_taken_as_resolved": "0.65 eV"}}, "failed": {"barrier for electrons": "an error in a change of 1.63 eV, against a bar of 0.50 and 1.60 for predicting no change"}}, "known_limit": "Against 12 measured cases on GaN and SiC, ten of this method's conduction edges were within about 0.8 eV, as often high as low. MgO's was about 3 eV too low, and that of an oxide of Al and Ti 1.5 eV too high. So a change in the barrier for electrons between insulators was no better than predicting none.", "caveats": ["By our own rule, a cell is partly crystallised if its cations' strongest Bragg peak is over half a perfect crystal's. Glassy ones have 0.15 to 0.4 of it, and some lie between.", "The hybrid's gaps of these glasses can miss those of real films by about 2 eV either way. Silica's is 9.9 eV against a measured 8.9 (Afanas'ev and Stesmans, 2000), and MgO's barriers on GaN are 2.3 eV for holes and 0.1 for electrons, against a measured 1.2 and 2.8 (Supardan and colleagues, 2019)."], "against_photoemission": "This very pair wasn't compared. In the check's SiO₂ on GaN, the barrier for holes is within 0.1 eV of the median of 2 series of measurements (whose values span 1.2 eV). Nitrogen moves the valence edge, and this design may miss by another amount.", "quench_ps": 13.8, "partly_crystallised": false, "strongest_bragg_peak_of_the_cations": 0.219, "barriers_ev": {"electrons": 2.697, "holes": 2.233}, "r2scan_gap_at_one_k_point_ev": 1.623, "largest_force_left_ev_angstrom": 0.122, "structure_from_learned_potential": {"lattice_angstrom": [[9.567, 5.524, 0.0], [-9.567, 5.524, 0.0], [0.0, 0.0, 47.522]], "sites_fractional": [["Ga", 0.0051, 0.5034, 0.5916], ["Ga", 0.1742, 0.838, 0.5888], ["Ga", 0.9955, 0.9945, 0.5899], ["Ga", 0.1577, 0.3242, 0.5911], ["Ga", 0.3536, 0.6771, 0.5922], ["Ga", 0.3351, 0.1648, 0.5839], ["Ga", 0.5065, 0.5016, 0.591], ["Ga", 0.653, 0.827, 0.5892], ["Ga", 0.5057, 0.0079, 0.5932], ["Ga", 0.674, 0.3353, 0.5882], ["Ga", 0.839, 0.6686, 0.5878], ["Ga", 0.8287, 0.164, 0.5921], ["N", 0.1779, 0.6696, 0.5783], ["N", 0.3418, 0.004, 0.5752], ["N", 0.1653, 0.1611, 0.5767], ["N", 0.331, 0.4946, 0.5798], ["N", 0.5004, 0.8456, 0.575], ["N", 0.5011, 0.3342, 0.5766], ["N", 0.6704, 0.6677, 0.5762], ["N", 0.8298, 0.9947, 0.5778], ["N", 0.6671, 0.1668, 0.5761], ["N", 0.8429, 0.5062, 0.5755], ["N", 0.0046, 0.8351, 0.5764], ["N", 0.9958, 0.3316, 0.5777], ["Ga", 0.1684, 0.6664, 0.5366], ["Ga", 0.3357, 0.9994, 0.5347], ["Ga", 0.1655, 0.166, 0.535], ["Ga", 0.3327, 0.4995, 0.5369], ["Ga", 0.4994, 0.8353, 0.5352], ["Ga", 0.5016, 0.3348, 0.535], ["Ga", 0.6672, 0.6672, 0.5354], ["Ga", 0.8322, 0.9996, 0.5362], ["Ga", 0.666, 0.1652, 0.5359], ["Ga", 0.8354, 0.5009, 0.5352], ["Ga", 0.0007, 0.8338, 0.5353], ["Ga", 0.9981, 0.333, 0.5365], ["N", 0.0, 0.5, 0.5223], ["N", 0.1667, 0.8333, 0.5223], ["N", 0.0, 0.0, 0.5223], ["N", 0.1667, 0.3333, 0.5223], ["N", 0.3333, 0.6667, 0.5223], ["N", 0.3333, 0.1667, 0.5223], ["N", 0.5, 0.5, 0.5223], ["N", 0.6667, 0.8333, 0.5223], ["N", 0.5, 0.0, 0.5223], ["N", 0.6667, 0.3333, 0.5223], ["N", 0.8333, 0.6667, 0.5223], ["N", 0.8333, 0.1667, 0.5223], ["Ga", 0.0, 0.5, 0.4811], ["Ga", 0.1667, 0.8333, 0.4811], ["Ga", 0.0, 0.0, 0.4811], ["Ga", 0.1667, 0.3333, 0.4811], ["Ga", 0.3333, 0.6667, 0.4811], ["Ga", 0.3333, 0.1667, 0.4811], ["Ga", 0.5, 0.5, 0.4811], ["Ga", 0.6667, 0.8333, 0.4811], ["Ga", 0.5, 0.0, 0.4811], ["Ga", 0.6667, 0.3333, 0.4811], ["Ga", 0.8333, 0.6667, 0.4811], ["Ga", 0.8333, 0.1667, 0.4811], ["N", 0.1667, 0.6667, 0.4676], ["N", 0.3333, 1.0, 0.4676], ["N", 0.1667, 0.1667, 0.4676], ["N", 0.3333, 0.5, 0.4676], ["N", 0.5, 0.8333, 0.4676], ["N", 0.5, 0.3333, 0.4676], ["N", 0.6667, 0.6667, 0.4676], ["N", 0.8333, 1.0, 0.4676], ["N", 0.6667, 0.1667, 0.4676], ["N", 0.8333, 0.5, 0.4676], ["N", 0.0, 0.8333, 0.4676], ["N", 1.0, 0.3333, 0.4676], ["Ga", 0.1667, 0.6667, 0.4265], ["Ga", 0.3333, 1.0, 0.4265], ["Ga", 0.1667, 0.1667, 0.4265], ["Ga", 0.3333, 0.5, 0.4265], ["Ga", 0.5, 0.8333, 0.4265], ["Ga", 0.5, 0.3333, 0.4265], ["Ga", 0.6667, 0.6667, 0.4265], ["Ga", 0.8333, 1.0, 0.4265], ["Ga", 0.6667, 0.1667, 0.4265], ["Ga", 0.8333, 0.5, 0.4265], ["Ga", 0.0, 0.8333, 0.4265], ["Ga", 1.0, 0.3333, 0.4265], ["N", 0.0, 0.5, 0.413], ["N", 0.1667, 0.8333, 0.413], ["N", 0.0, 0.0, 0.413], ["N", 0.1667, 0.3333, 0.413], ["N", 0.3333, 0.6667, 0.413], ["N", 0.3333, 0.1667, 0.413], ["N", 0.5, 0.5, 0.413], ["N", 0.6667, 0.8333, 0.413], ["N", 0.5, 0.0, 0.413], ["N", 0.6667, 0.3333, 0.413], ["N", 0.8333, 0.6667, 0.413], ["N", 0.8333, 0.1667, 0.413], ["Ga", 0.0, 0.5, 0.3718], ["Ga", 0.1667, 0.8333, 0.3718], ["Ga", 0.0, 0.0, 0.3718], ["Ga", 0.1667, 0.3333, 0.3718], ["Ga", 0.3333, 0.6667, 0.3718], ["Ga", 0.3333, 0.1667, 0.3718], ["Ga", 0.5, 0.5, 0.3718], ["Ga", 0.6667, 0.8333, 0.3718], ["Ga", 0.5, 0.0, 0.3718], ["Ga", 0.6667, 0.3333, 0.3718], ["Ga", 0.8333, 0.6667, 0.3718], ["Ga", 0.8333, 0.1667, 0.3718], ["N", 0.1667, 0.6667, 0.3583], ["N", 0.3333, 1.0, 0.3583], ["N", 0.1667, 0.1667, 0.3583], ["N", 0.3333, 0.5, 0.3583], ["N", 0.5, 0.8333, 0.3583], ["N", 0.5, 0.3333, 0.3583], ["N", 0.6667, 0.6667, 0.3583], ["N", 0.8333, 1.0, 0.3583], ["N", 0.6667, 0.1667, 0.3583], ["N", 0.8333, 0.5, 0.3583], ["N", 0.0, 0.8333, 0.3583], ["N", 1.0, 0.3333, 0.3583], ["H", 0.3333, 1.0, 0.3369], ["H", 0.1667, 0.1667, 0.3369], ["H", 0.3333, 0.5, 0.3369], ["H", 0.5, 0.8333, 0.3369], ["H", 0.6667, 0.6667, 0.3369], ["H", 0.6667, 0.1667, 0.3369], ["H", 0.8333, 0.5, 0.3369], ["H", 0.0, 0.8333, 0.3369], ["H", 1.0, 0.3333, 0.3369], ["Ga", 0.9967, 0.5044, 0.9987], ["Ga", 0.161, 0.8243, 0.0012], ["Ga", 0.9994, 0.0015, 0.0004], ["Ga", 0.1633, 0.3334, 0.0039], ["Ga", 0.3306, 0.6622, 0.9982], ["Ga", 0.3262, 0.1582, 0.9964], ["Ga", 0.4988, 0.4935, 0.0003], ["Ga", 0.6655, 0.8323, 0.0019], ["Ga", 0.5008, 0.9974, 0.0029], ["Ga", 0.6593, 0.3256, 0.9973], ["Ga", 0.8347, 0.67, 0.0021], ["Ga", 0.8374, 0.1686, 0.9993], ["N", 0.1683, 0.6604, 0.0143], ["N", 0.3302, 0.9937, 0.0134], ["N", 0.1676, 0.1686, 0.0134], ["N", 0.3327, 0.4985, 0.0129], ["N", 0.4971, 0.8276, 0.0139], ["N", 0.4921, 0.3241, 0.013], ["N", 0.6656, 0.6665, 0.0142], ["N", 0.8311, 0.9984, 0.0134], ["N", 0.6695, 0.1646, 0.0135], ["N", 0.8252, 0.4972, 0.0126], ["N", 0.0002, 0.8364, 0.0148], ["N", 0.0002, 0.3359, 0.0145], ["Ga", 0.1669, 0.6652, 0.0546], ["Ga", 0.3324, 0.9997, 0.0544], ["Ga", 0.168, 0.1666, 0.0546], ["Ga", 0.334, 0.5008, 0.0546], ["Ga", 0.4991, 0.832, 0.0549], ["Ga", 0.4989, 0.3312, 0.0537], ["Ga", 0.6667, 0.6666, 0.055], ["Ga", 0.8335, 0.0004, 0.0545], ["Ga", 0.6681, 0.1676, 0.0544], ["Ga", 0.8318, 0.4986, 0.0539], ["Ga", 0.0003, 0.834, 0.0552], ["Ga", 0.9996, 0.334, 0.055], ["N", 0.0, 0.5, 0.0681], ["N", 0.1667, 0.8333, 0.0681], ["N", 0.0, 0.0, 0.0681], ["N", 0.1667, 0.3333, 0.0681], ["N", 0.3333, 0.6667, 0.0681], ["N", 0.3333, 0.1667, 0.0681], ["N", 0.5, 0.5, 0.0681], ["N", 0.6667, 0.8333, 0.0681], ["N", 0.5, 0.0, 0.0681], ["N", 0.6667, 0.3333, 0.0681], ["N", 0.8333, 0.6667, 0.0681], ["N", 0.8333, 0.1667, 0.0681], ["Ga", 0.0, 0.5, 0.1093], ["Ga", 0.1667, 0.8333, 0.1093], ["Ga", 0.0, 0.0, 0.1093], ["Ga", 0.1667, 0.3333, 0.1093], ["Ga", 0.3333, 0.6667, 0.1093], ["Ga", 0.3333, 0.1667, 0.1093], ["Ga", 0.5, 0.5, 0.1093], ["Ga", 0.6667, 0.8333, 0.1093], ["Ga", 0.5, 0.0, 0.1093], ["Ga", 0.6667, 0.3333, 0.1093], ["Ga", 0.8333, 0.6667, 0.1093], ["Ga", 0.8333, 0.1667, 0.1093], ["N", 0.1667, 0.6667, 0.1228], ["N", 0.3333, 1.0, 0.1228], ["N", 0.1667, 0.1667, 0.1228], ["N", 0.3333, 0.5, 0.1228], ["N", 0.5, 0.8333, 0.1228], ["N", 0.5, 0.3333, 0.1228], ["N", 0.6667, 0.6667, 0.1228], ["N", 0.8333, 1.0, 0.1228], ["N", 0.6667, 0.1667, 0.1228], ["N", 0.8333, 0.5, 0.1228], ["N", 0.0, 0.8333, 0.1228], ["N", 1.0, 0.3333, 0.1228], ["Ga", 0.1667, 0.6667, 0.164], ["Ga", 0.3333, 1.0, 0.164], ["Ga", 0.1667, 0.1667, 0.164], ["Ga", 0.3333, 0.5, 0.164], ["Ga", 0.5, 0.8333, 0.164], ["Ga", 0.5, 0.3333, 0.164], ["Ga", 0.6667, 0.6667, 0.164], ["Ga", 0.8333, 1.0, 0.164], ["Ga", 0.6667, 0.1667, 0.164], ["Ga", 0.8333, 0.5, 0.164], ["Ga", 0.0, 0.8333, 0.164], ["Ga", 1.0, 0.3333, 0.164], ["N", 0.0, 0.5, 0.1774], ["N", 0.1667, 0.8333, 0.1774], ["N", 0.0, 0.0, 0.1774], ["N", 0.1667, 0.3333, 0.1774], ["N", 0.3333, 0.6667, 0.1774], ["N", 0.3333, 0.1667, 0.1774], ["N", 0.5, 0.5, 0.1774], ["N", 0.6667, 0.8333, 0.1774], ["N", 0.5, 0.0, 0.1774], ["N", 0.6667, 0.3333, 0.1774], ["N", 0.8333, 0.6667, 0.1774], ["N", 0.8333, 0.1667, 0.1774], ["Ga", 0.0, 0.5, 0.2186], ["Ga", 0.1667, 0.8333, 0.2186], ["Ga", 0.0, 0.0, 0.2186], ["Ga", 0.1667, 0.3333, 0.2186], ["Ga", 0.3333, 0.6667, 0.2186], ["Ga", 0.3333, 0.1667, 0.2186], ["Ga", 0.5, 0.5, 0.2186], ["Ga", 0.6667, 0.8333, 0.2186], ["Ga", 0.5, 0.0, 0.2186], ["Ga", 0.6667, 0.3333, 0.2186], ["Ga", 0.8333, 0.6667, 0.2186], ["Ga", 0.8333, 0.1667, 0.2186], ["N", 0.1667, 0.6667, 0.2321], ["N", 0.3333, 1.0, 0.2321], ["N", 0.1667, 0.1667, 0.2321], ["N", 0.3333, 0.5, 0.2321], ["N", 0.5, 0.8333, 0.2321], ["N", 0.5, 0.3333, 0.2321], ["N", 0.6667, 0.6667, 0.2321], ["N", 0.8333, 1.0, 0.2321], ["N", 0.6667, 0.1667, 0.2321], ["N", 0.8333, 0.5, 0.2321], ["N", 0.0, 0.8333, 0.2321], ["N", 1.0, 0.3333, 0.2321], ["H", 0.3333, 1.0, 0.2535], ["H", 0.1667, 0.1667, 0.2535], ["H", 0.3333, 0.5, 0.2535], ["H", 0.5, 0.8333, 0.2535], ["H", 0.6667, 0.6667, 0.2535], ["H", 0.6667, 0.1667, 0.2535], ["H", 0.8333, 0.5, 0.2535], ["H", 0.0, 0.8333, 0.2535], ["H", 1.0, 0.3333, 0.2535], ["N", 0.4478, 0.0131, 0.8092], ["O", 0.0196, 0.0226, 0.963], ["O", 0.0796, 0.6186, 0.7611], ["O", 0.0254, 0.9164, 0.8724], ["O", 0.2434, 0.1289, 0.71], ["O", 0.9782, 0.8266, 0.6763], ["O", 0.1486, 0.4023, 0.9501], ["Al", 0.6228, 0.8032, 0.69], ["Si", 0.5459, 0.0017, 0.8954], ["O", 0.0029, 0.7547, 0.8274], ["Si", 0.4997, 0.8332, 0.949], ["O", 0.4659, 0.3465, 0.9072], ["Al", 0.6598, 0.6644, 0.9498], ["O", 0.2721, 0.9813, 0.8499], ["N", 0.1198, 0.4961, 0.8112], ["N", 0.2645, 0.9355, 0.6782], ["Al", 0.5574, 0.5811, 0.8316], ["O", 0.3891, 0.7907, 0.7699], ["O", 0.4182, 0.6019, 0.8197], ["Si", 0.3375, 0.8693, 0.7898], ["Si", 0.1357, 0.6055, 0.8813], ["Al", 0.8089, 0.0935, 0.8563], ["Si", 0.1365, 0.5983, 0.6543], ["Si", 0.0178, 0.4854, 0.7823], ["O", 0.6997, 0.2056, 0.6725], ["O", 0.2094, 0.8774, 0.7756], ["O", 0.1787, 0.593, 0.9127], ["Si", 0.2617, 0.27, 0.7247], ["N", 0.7121, 0.5966, 0.8121], ["O", 0.5546, 0.8453, 0.7233], ["O", 0.7072, 0.3589, 0.6246], ["O", 0.4543, 0.2172, 0.6713], ["O", 0.0857, 0.8022, 0.7249], ["O", 0.2029, 0.9049, 0.6244], ["Si", 0.2741, 0.601, 0.8271], ["Si", 0.9766, 0.7245, 0.9452], ["Al", 0.4652, 0.1157, 0.9478], ["Si", 0.0025, 0.7694, 0.8619], ["Al", 0.7192, 0.9266, 0.7405], ["O", 0.1277, 0.7445, 0.8744], ["O", 0.1336, 0.1133, 0.9131], ["O", 0.8311, 0.7097, 0.9619], ["Si", 0.5363, 0.3126, 0.7471], ["Al", 0.7085, 0.4935, 0.6419], ["O", 0.8807, 0.8856, 0.8106], ["Si", 0.378, 0.9282, 0.8407], ["Si", 0.4908, 0.5007, 0.8996], ["O", 0.9301, 0.3167, 0.9145], ["Al", 0.3931, 0.7402, 0.7369], ["N", 0.4918, 0.1068, 0.9095], ["N", 0.3545, 0.6803, 0.9577], ["O", 0.2811, 0.7369, 0.6426], ["O", 0.6608, 0.4393, 0.7652], ["Si", 0.2654, 0.5478, 0.9342], ["Si", 0.3084, 0.5312, 0.6914], ["Al", 0.8351, 0.0607, 0.695], ["O", 0.8466, 0.1152, 0.7325], ["O", 0.0689, 0.715, 0.97], ["O", 0.9458, 0.0985, 0.8737], ["O", 0.6998, 0.886, 0.775], ["Si", 0.9686, 0.3293, 0.9471], ["N", 0.2956, 0.0945, 0.9583], ["O", 0.4707, 0.226, 0.8614], ["O", 0.9288, 0.1178, 0.7846], ["Si", 0.7182, 0.453, 0.7974], ["O", 0.0284, 0.523, 0.6294], ["Si", 0.8795, 0.7408, 0.8063], ["O", 0.2048, 0.1309, 0.6552], ["O", 0.3743, 0.5276, 0.9134], ["O", 0.7851, 0.8894, 0.7099], ["Si", 0.3177, 0.902, 0.6456], ["O", 0.9817, 0.4845, 0.8699], ["Si", 0.6503, 0.0776, 0.6511], ["O", 0.4954, 0.9701, 0.9626], ["O", 0.1221, 0.2263, 0.7438], ["Si", 0.8089, 0.9728, 0.7997], ["Si", 0.0612, 0.1262, 0.6483], ["Al", 0.5472, 0.6388, 0.6465], ["O", 0.6725, 0.9732, 0.6746], ["O", 0.8884, 0.1798, 0.9626], ["O", 0.3401, 0.1878, 0.8144], ["O", 0.933, 0.7426, 0.7736], ["O", 0.4663, 0.9202, 0.866], ["O", 0.2742, 0.3758, 0.7003], ["Si", 0.299, 0.109, 0.6794], ["Si", 0.3157, 0.1462, 0.8475], ["O", 0.4081, 0.3453, 0.7421], ["Si", 0.4684, 0.1734, 0.8007], ["O", 0.7619, 0.0966, 0.6269], ["O", 0.849, 0.2648, 0.8487], ["O", 0.6033, 0.2623, 0.9621], ["O", 0.8465, 0.6508, 0.8696], ["Al", 0.7779, 0.556, 0.8994], ["O", 0.7229, 0.7707, 0.6579], ["O", 0.5582, 0.5049, 0.6289], ["O", 0.5248, 0.8736, 0.9157], ["O", 0.9094, 0.6009, 0.9229], ["O", 0.204, 0.1777, 0.8612], ["O", 0.8486, 0.675, 0.6286], ["O", 0.0785, 0.2341, 0.6243], ["O", 0.9384, 0.4378, 0.9637], ["O", 0.0708, 0.8712, 0.9295], ["Si", 0.1375, 0.0322, 0.9419], ["O", 0.0774, 0.6563, 0.6792], ["O", 0.2773, 0.601, 0.7188], ["O", 0.6368, 0.815, 0.9596], ["O", 0.9892, 0.3573, 0.7611], ["O", 0.5239, 0.5174, 0.9632], ["O", 0.2509, 0.597, 0.8608], ["O", 0.3023, 0.774, 0.8214], ["O", 0.6082, 0.3065, 0.8128], ["Al", 0.836, 0.3107, 0.8857], ["O", 0.652, 0.6063, 0.9134], ["Si", 0.5302, 0.2574, 0.8933], ["Si", 0.0714, 0.7604, 0.758], ["Al", 0.6245, 0.3025, 0.6853], ["Si", 0.0708, 0.0739, 0.8816], ["O", 0.7045, 0.3686, 0.8912], ["N", 0.4881, 0.0025, 0.6342], ["Al", 0.9532, 0.4279, 0.8332], ["Si", 0.1021, 0.8051, 0.6906], ["O", 0.9815, 0.1318, 0.6756], ["O", 0.9614, 0.9612, 0.6318], ["O", 0.1896, 0.4984, 0.6674], ["O", 0.599, 0.2768, 0.7211], ["O", 0.4645, 0.1727, 0.7671], ["O", 0.7082, 0.479, 0.677], ["N", 0.8767, 0.4638, 0.8013], ["O", 0.7366, 0.995, 0.8267], ["Si", 0.8808, 0.807, 0.6499], ["N", 0.4716, 0.6382, 0.6796], ["Si", 0.9774, 0.2085, 0.7558], ["O", 0.5131, 0.7167, 0.6176], ["O", 0.7062, 0.1025, 0.8849], ["O", 0.5199, 0.5291, 0.8661]]}, "structure_after_r2scan": {"lattice_angstrom": [[9.567, 5.524, 0.0], [-9.567, 5.524, 0.0], [0.0, 0.0, 47.522]], "sites_fractional": [["Ga", 0.0041, 0.5029, 0.5921], ["Ga", 0.1731, 0.8378, 0.5892], ["Ga", 0.9948, 0.9947, 0.5903], ["Ga", 0.1566, 0.3234, 0.5913], ["Ga", 0.3519, 0.6768, 0.5926], ["Ga", 0.3343, 0.1644, 0.5845], ["Ga", 0.5056, 0.5014, 0.5914], ["Ga", 0.6513, 0.8266, 0.5897], ["Ga", 0.504, 0.0071, 0.5936], ["Ga", 0.6728, 0.3345, 0.5887], ["Ga", 0.8379, 0.6683, 0.5883], ["Ga", 0.8274, 0.1631, 0.5925], ["N", 0.1763, 0.6695, 0.5785], ["N", 0.3407, 0.0036, 0.5755], ["N", 0.1643, 0.1604, 0.5768], ["N", 0.3302, 0.4943, 0.58], ["N", 0.4992, 0.8448, 0.5751], ["N", 0.5004, 0.3341, 0.5768], ["N", 0.6696, 0.6677, 0.5764], ["N", 0.8287, 0.994, 0.5781], ["N", 0.666, 0.1661, 0.5764], ["N", 0.842, 0.506, 0.5759], ["N", 0.0034, 0.8351, 0.5767], ["N", 0.9947, 0.3311, 0.5779], ["Ga", 0.1684, 0.6664, 0.5369], ["Ga", 0.3358, 0.9994, 0.535], ["Ga", 0.1654, 0.166, 0.5352], ["Ga", 0.3325, 0.4995, 0.5371], ["Ga", 0.4994, 0.8354, 0.5353], ["Ga", 0.5015, 0.3348, 0.5353], ["Ga", 0.6673, 0.6673, 0.5356], ["Ga", 0.832, 0.9994, 0.5365], ["Ga", 0.6658, 0.165, 0.5362], ["Ga", 0.8354, 0.501, 0.5355], ["Ga", 0.0006, 0.8337, 0.5356], ["Ga", 0.998, 0.333, 0.5367], ["N", 0.0, 0.5, 0.5223], ["N", 0.1667, 0.8333, 0.5223], ["N", 0.0, 0.0, 0.5223], ["N", 0.1667, 0.3333, 0.5223], ["N", 0.3333, 0.6667, 0.5223], ["N", 0.3333, 0.1667, 0.5223], ["N", 0.5, 0.5, 0.5223], ["N", 0.6667, 0.8333, 0.5223], ["N", 0.5, 0.0, 0.5223], ["N", 0.6667, 0.3333, 0.5223], ["N", 0.8333, 0.6667, 0.5223], ["N", 0.8333, 0.1667, 0.5223], ["Ga", 0.0, 0.5, 0.4811], ["Ga", 0.1667, 0.8333, 0.4811], ["Ga", 0.0, 0.0, 0.4811], ["Ga", 0.1667, 0.3333, 0.4811], ["Ga", 0.3333, 0.6667, 0.4811], ["Ga", 0.3333, 0.1667, 0.4811], ["Ga", 0.5, 0.5, 0.4811], ["Ga", 0.6667, 0.8333, 0.4811], ["Ga", 0.5, 0.0, 0.4811], ["Ga", 0.6667, 0.3333, 0.4811], ["Ga", 0.8333, 0.6667, 0.4811], ["Ga", 0.8333, 0.1667, 0.4811], ["N", 0.1667, 0.6667, 0.4676], ["N", 0.3333, 1.0, 0.4676], ["N", 0.1667, 0.1667, 0.4676], ["N", 0.3333, 0.5, 0.4676], ["N", 0.5, 0.8333, 0.4676], ["N", 0.5, 0.3333, 0.4676], ["N", 0.6667, 0.6667, 0.4676], ["N", 0.8333, 1.0, 0.4676], ["N", 0.6667, 0.1667, 0.4676], ["N", 0.8333, 0.5, 0.4676], ["N", 0.0, 0.8333, 0.4676], ["N", 1.0, 0.3333, 0.4676], ["Ga", 0.1667, 0.6667, 0.4265], ["Ga", 0.3333, 1.0, 0.4265], ["Ga", 0.1667, 0.1667, 0.4265], ["Ga", 0.3333, 0.5, 0.4265], ["Ga", 0.5, 0.8333, 0.4265], ["Ga", 0.5, 0.3333, 0.4265], ["Ga", 0.6667, 0.6667, 0.4265], ["Ga", 0.8333, 1.0, 0.4265], ["Ga", 0.6667, 0.1667, 0.4265], ["Ga", 0.8333, 0.5, 0.4265], ["Ga", 0.0, 0.8333, 0.4265], ["Ga", 1.0, 0.3333, 0.4265], ["N", 0.0, 0.5, 0.413], ["N", 0.1667, 0.8333, 0.413], ["N", 0.0, 0.0, 0.413], ["N", 0.1667, 0.3333, 0.413], ["N", 0.3333, 0.6667, 0.413], ["N", 0.3333, 0.1667, 0.413], ["N", 0.5, 0.5, 0.413], ["N", 0.6667, 0.8333, 0.413], ["N", 0.5, 0.0, 0.413], ["N", 0.6667, 0.3333, 0.413], ["N", 0.8333, 0.6667, 0.413], ["N", 0.8333, 0.1667, 0.413], ["Ga", 0.0, 0.5, 0.3718], ["Ga", 0.1667, 0.8333, 0.3718], ["Ga", 0.0, 0.0, 0.3718], ["Ga", 0.1667, 0.3333, 0.3718], ["Ga", 0.3333, 0.6667, 0.3718], ["Ga", 0.3333, 0.1667, 0.3718], ["Ga", 0.5, 0.5, 0.3718], ["Ga", 0.6667, 0.8333, 0.3718], ["Ga", 0.5, 0.0, 0.3718], ["Ga", 0.6667, 0.3333, 0.3718], ["Ga", 0.8333, 0.6667, 0.3718], ["Ga", 0.8333, 0.1667, 0.3718], ["N", 0.1667, 0.6667, 0.3583], ["N", 0.3333, 1.0, 0.3583], ["N", 0.1667, 0.1667, 0.3583], ["N", 0.3333, 0.5, 0.3583], ["N", 0.5, 0.8333, 0.3583], ["N", 0.5, 0.3333, 0.3583], ["N", 0.6667, 0.6667, 0.3583], ["N", 0.8333, 1.0, 0.3583], ["N", 0.6667, 0.1667, 0.3583], ["N", 0.8333, 0.5, 0.3583], ["N", 0.0, 0.8333, 0.3583], ["N", 1.0, 0.3333, 0.3583], ["H", 0.3333, 1.0, 0.3369], ["H", 0.1667, 0.1667, 0.3369], ["H", 0.3333, 0.5, 0.3369], ["H", 0.5, 0.8333, 0.3369], ["H", 0.6667, 0.6667, 0.3369], ["H", 0.6667, 0.1667, 0.3369], ["H", 0.8333, 0.5, 0.3369], ["H", 0.0, 0.8333, 0.3369], ["H", 1.0, 0.3333, 0.3369], ["Ga", 0.9961, 0.5058, 0.9987], ["Ga", 0.1605, 0.8259, 0.0011], ["Ga", 0.0, 0.0036, 0.0002], ["Ga", 0.1638, 0.3356, 0.0036], ["Ga", 0.3307, 0.6644, 0.9982], ["Ga", 0.3257, 0.1597, 0.9964], ["Ga", 0.4993, 0.4956, 0.0003], ["Ga", 0.6658, 0.8348, 0.0018], ["Ga", 0.5006, 0.9994, 0.0029], ["Ga", 0.6595, 0.3266, 0.9974], ["Ga", 0.8348, 0.6723, 0.0019], ["Ga", 0.838, 0.171, 0.9992], ["N", 0.1679, 0.662, 0.0142], ["N", 0.3298, 0.995, 0.0132], ["N", 0.1676, 0.1706, 0.0134], ["N", 0.3333, 0.5007, 0.0128], ["N", 0.4975, 0.8298, 0.0137], ["N", 0.4924, 0.3259, 0.0129], ["N", 0.6661, 0.669, 0.014], ["N", 0.8319, 0.0006, 0.0132], ["N", 0.6698, 0.1657, 0.0135], ["N", 0.8252, 0.4995, 0.0125], ["N", 0.0002, 0.8381, 0.0147], ["N", 0.0007, 0.3379, 0.0144], ["Ga", 0.1669, 0.6652, 0.0546], ["Ga", 0.3324, 0.9997, 0.0543], ["Ga", 0.168, 0.1669, 0.0545], ["Ga", 0.3339, 0.5008, 0.0544], ["Ga", 0.4991, 0.8322, 0.0548], ["Ga", 0.4988, 0.3313, 0.0536], ["Ga", 0.6667, 0.6667, 0.0549], ["Ga", 0.8334, 0.0005, 0.0544], ["Ga", 0.668, 0.1676, 0.0543], ["Ga", 0.8317, 0.4988, 0.0538], ["Ga", 0.0002, 0.834, 0.0551], ["Ga", 0.9997, 0.3341, 0.0549], ["N", 0.0, 0.5, 0.0681], ["N", 0.1667, 0.8333, 0.0681], ["N", 0.0, 0.0, 0.0681], ["N", 0.1667, 0.3333, 0.0681], ["N", 0.3333, 0.6667, 0.0681], ["N", 0.3333, 0.1667, 0.0681], ["N", 0.5, 0.5, 0.0681], ["N", 0.6667, 0.8333, 0.0681], ["N", 0.5, 0.0, 0.0681], ["N", 0.6667, 0.3333, 0.0681], ["N", 0.8333, 0.6667, 0.0681], ["N", 0.8333, 0.1667, 0.0681], ["Ga", 0.0, 0.5, 0.1093], ["Ga", 0.1667, 0.8333, 0.1093], ["Ga", 0.0, 0.0, 0.1093], ["Ga", 0.1667, 0.3333, 0.1093], ["Ga", 0.3333, 0.6667, 0.1093], ["Ga", 0.3333, 0.1667, 0.1093], ["Ga", 0.5, 0.5, 0.1093], ["Ga", 0.6667, 0.8333, 0.1093], ["Ga", 0.5, 0.0, 0.1093], ["Ga", 0.6667, 0.3333, 0.1093], ["Ga", 0.8333, 0.6667, 0.1093], ["Ga", 0.8333, 0.1667, 0.1093], ["N", 0.1667, 0.6667, 0.1228], ["N", 0.3333, 1.0, 0.1228], ["N", 0.1667, 0.1667, 0.1228], ["N", 0.3333, 0.5, 0.1228], ["N", 0.5, 0.8333, 0.1228], ["N", 0.5, 0.3333, 0.1228], ["N", 0.6667, 0.6667, 0.1228], ["N", 0.8333, 1.0, 0.1228], ["N", 0.6667, 0.1667, 0.1228], ["N", 0.8333, 0.5, 0.1228], ["N", 0.0, 0.8333, 0.1228], ["N", 1.0, 0.3333, 0.1228], ["Ga", 0.1667, 0.6667, 0.164], ["Ga", 0.3333, 1.0, 0.164], ["Ga", 0.1667, 0.1667, 0.164], ["Ga", 0.3333, 0.5, 0.164], ["Ga", 0.5, 0.8333, 0.164], ["Ga", 0.5, 0.3333, 0.164], ["Ga", 0.6667, 0.6667, 0.164], ["Ga", 0.8333, 1.0, 0.164], ["Ga", 0.6667, 0.1667, 0.164], ["Ga", 0.8333, 0.5, 0.164], ["Ga", 0.0, 0.8333, 0.164], ["Ga", 1.0, 0.3333, 0.164], ["N", 0.0, 0.5, 0.1774], ["N", 0.1667, 0.8333, 0.1774], ["N", 0.0, 0.0, 0.1774], ["N", 0.1667, 0.3333, 0.1774], ["N", 0.3333, 0.6667, 0.1774], ["N", 0.3333, 0.1667, 0.1774], ["N", 0.5, 0.5, 0.1774], ["N", 0.6667, 0.8333, 0.1774], ["N", 0.5, 0.0, 0.1774], ["N", 0.6667, 0.3333, 0.1774], ["N", 0.8333, 0.6667, 0.1774], ["N", 0.8333, 0.1667, 0.1774], ["Ga", 0.0, 0.5, 0.2186], ["Ga", 0.1667, 0.8333, 0.2186], ["Ga", 0.0, 0.0, 0.2186], ["Ga", 0.1667, 0.3333, 0.2186], ["Ga", 0.3333, 0.6667, 0.2186], ["Ga", 0.3333, 0.1667, 0.2186], ["Ga", 0.5, 0.5, 0.2186], ["Ga", 0.6667, 0.8333, 0.2186], ["Ga", 0.5, 0.0, 0.2186], ["Ga", 0.6667, 0.3333, 0.2186], ["Ga", 0.8333, 0.6667, 0.2186], ["Ga", 0.8333, 0.1667, 0.2186], ["N", 0.1667, 0.6667, 0.2321], ["N", 0.3333, 1.0, 0.2321], ["N", 0.1667, 0.1667, 0.2321], ["N", 0.3333, 0.5, 0.2321], ["N", 0.5, 0.8333, 0.2321], ["N", 0.5, 0.3333, 0.2321], ["N", 0.6667, 0.6667, 0.2321], ["N", 0.8333, 1.0, 0.2321], ["N", 0.6667, 0.1667, 0.2321], ["N", 0.8333, 0.5, 0.2321], ["N", 0.0, 0.8333, 0.2321], ["N", 1.0, 0.3333, 0.2321], ["H", 0.3333, 1.0, 0.2535], ["H", 0.1667, 0.1667, 0.2535], ["H", 0.3333, 0.5, 0.2535], ["H", 0.5, 0.8333, 0.2535], ["H", 0.6667, 0.6667, 0.2535], ["H", 0.6667, 0.1667, 0.2535], ["H", 0.8333, 0.5, 0.2535], ["H", 0.0, 0.8333, 0.2535], ["H", 1.0, 0.3333, 0.2535], ["N", 0.4467, 0.0156, 0.8092], ["O", 0.0196, 0.0253, 0.9629], ["O", 0.0786, 0.6205, 0.7611], ["O", 0.0244, 0.9204, 0.8724], ["O", 0.2421, 0.1283, 0.7103], ["O", 0.9765, 0.8265, 0.6767], ["O", 0.1474, 0.406, 0.95], ["Al", 0.6215, 0.8039, 0.6904], ["Si", 0.5442, 0.0052, 0.8952], ["O", 0.0026, 0.7585, 0.8275], ["Si", 0.4981, 0.836, 0.9487], ["O", 0.4645, 0.3501, 0.907], ["Al", 0.6593, 0.6681, 0.9495], ["O", 0.2708, 0.9845, 0.8498], ["N", 0.118, 0.4985, 0.8113], ["N", 0.2632, 0.935, 0.6786], ["Al", 0.5559, 0.5826, 0.8312], ["O", 0.3878, 0.7904, 0.7704], ["O", 0.4163, 0.6043, 0.8197], ["Si", 0.3367, 0.8713, 0.7899], ["Si", 0.1341, 0.6093, 0.8812], ["Al", 0.8079, 0.0972, 0.8563], ["Si", 0.1348, 0.5975, 0.6549], ["Si", 0.0163, 0.4871, 0.7823], ["O", 0.6988, 0.2063, 0.6728], ["O", 0.209, 0.8795, 0.7756], ["O", 0.1772, 0.5969, 0.9126], ["Si", 0.2605, 0.2698, 0.7249], ["N", 0.7118, 0.599, 0.8121], ["O", 0.5531, 0.8434, 0.724], ["O", 0.7042, 0.3578, 0.6251], ["O", 0.4532, 0.2171, 0.6717], ["O", 0.0847, 0.8035, 0.725], ["O", 0.2005, 0.9037, 0.6248], ["Si", 0.2721, 0.6032, 0.8271], ["Si", 0.9754, 0.7279, 0.9449], ["Al", 0.4646, 0.1179, 0.9477], ["Si", 0.0014, 0.7733, 0.8619], ["Al", 0.7188, 0.9272, 0.7408], ["O", 0.1264, 0.7487, 0.8746], ["O", 0.1332, 0.117, 0.913], ["O", 0.8303, 0.7131, 0.9617], ["Si", 0.5356, 0.3143, 0.7471], ["Al", 0.7064, 0.4931, 0.6423], ["O", 0.8808, 0.8884, 0.8109], ["Si", 0.376, 0.931, 0.8405], ["Si", 0.4893, 0.5044, 0.8993], ["O", 0.9284, 0.3201, 0.9142], ["Al", 0.3926, 0.7373, 0.7378], ["N", 0.4902, 0.1102, 0.9094], ["N", 0.3531, 0.6834, 0.9575], ["O", 0.2789, 0.7361, 0.643], ["O", 0.6592, 0.4413, 0.7651], ["Si", 0.2637, 0.5514, 0.934], ["Si", 0.3078, 0.5311, 0.6919], ["Al", 0.8345, 0.0615, 0.6953], ["O", 0.8459, 0.116, 0.7327], ["O", 0.0677, 0.7182, 0.9698], ["O", 0.9447, 0.1025, 0.8737], ["O", 0.7, 0.8874, 0.7752], ["Si", 0.9673, 0.3326, 0.9467], ["N", 0.2948, 0.0964, 0.9582], ["O", 0.4693, 0.2294, 0.8612], ["O", 0.929, 0.1203, 0.7848], ["Si", 0.7171, 0.4555, 0.7973], ["O", 0.0265, 0.5218, 0.6299], ["Si", 0.8788, 0.7433, 0.8064], ["O", 0.2039, 0.1306, 0.6556], ["O", 0.3729, 0.5314, 0.9132], ["O", 0.7844, 0.8903, 0.7101], ["Si", 0.3158, 0.9014, 0.6459], ["O", 0.9802, 0.4883, 0.8698], ["Si", 0.6492, 0.0779, 0.6515], ["O", 0.4945, 0.9722, 0.9626], ["O", 0.1215, 0.2273, 0.744], ["Si", 0.8091, 0.9753, 0.7999], ["Si", 0.0607, 0.1263, 0.6487], ["Al", 0.5455, 0.6394, 0.6469], ["O", 0.6715, 0.974, 0.675], ["O", 0.8873, 0.1832, 0.9624], ["O", 0.339, 0.1902, 0.8141], ["O", 0.9327, 0.7451, 0.7738], ["O", 0.4644, 0.9231, 0.8659], ["O", 0.2733, 0.3754, 0.7004], ["Si", 0.298, 0.1086, 0.6798], ["Si", 0.3144, 0.1493, 0.8472], ["O", 0.4067, 0.346, 0.7422], ["Si", 0.4676, 0.1758, 0.8005], ["O", 0.7608, 0.0964, 0.6273], ["O", 0.8476, 0.2681, 0.8486], ["O", 0.6027, 0.2629, 0.9624], ["O", 0.8452, 0.655, 0.8697], ["Al", 0.7765, 0.5593, 0.8992], ["O", 0.7214, 0.7711, 0.6585], ["O", 0.5565, 0.5053, 0.6294], ["O", 0.5232, 0.8769, 0.9154], ["O", 0.9077, 0.604, 0.9227], ["O", 0.203, 0.1813, 0.861], ["O", 0.8466, 0.6749, 0.6291], ["O", 0.0787, 0.2344, 0.6247], ["O", 0.9377, 0.441, 0.9636], ["O", 0.07, 0.8744, 0.9292], ["Si", 0.1372, 0.0353, 0.9417], ["O", 0.0758, 0.656, 0.6796], ["O", 0.2767, 0.5989, 0.7196], ["O", 0.6347, 0.8175, 0.9595], ["O", 0.9884, 0.3587, 0.7612], ["O", 0.5248, 0.5212, 0.9632], ["O", 0.2494, 0.6005, 0.8609], ["O", 0.3001, 0.7761, 0.8215], ["O", 0.6069, 0.3088, 0.8126], ["Al", 0.8345, 0.3142, 0.8855], ["O", 0.6505, 0.6096, 0.9132], ["Si", 0.5286, 0.2607, 0.893], ["Si", 0.0707, 0.7622, 0.7581], ["Al", 0.6236, 0.3031, 0.6855], ["Si", 0.0702, 0.078, 0.8815], ["O", 0.7028, 0.3718, 0.8911], ["N", 0.4863, 0.002, 0.6346], ["Al", 0.9518, 0.431, 0.8331], ["Si", 0.1008, 0.805, 0.6908], ["O", 0.981, 0.1323, 0.6759], ["O", 0.96, 0.961, 0.6323], ["O", 0.1885, 0.4983, 0.668], ["O", 0.5986, 0.2783, 0.7212], ["O", 0.4639, 0.1744, 0.767], ["O", 0.707, 0.4796, 0.6773], ["N", 0.8751, 0.4655, 0.8012], ["O", 0.7361, 0.9977, 0.8268], ["Si", 0.8788, 0.8069, 0.6504], ["N", 0.471, 0.6386, 0.6802], ["Si", 0.977, 0.2103, 0.756], ["O", 0.5109, 0.7165, 0.6181], ["O", 0.7048, 0.1059, 0.8849], ["O", 0.5184, 0.5326, 0.8659]]}, "definitions": "The barrier for holes is the channel's valence edge less the insulator's, and that for electrons is the insulator's conduction edge less the channel's. By our own rule, the glass's valence edge passes over one filled level for every 20 anions, which in oxides usually puts it 0.2 to 0.7 eV under the highest, and with nitrogen can put it further. Its conduction edge passes over up to as many empty levels that are spread over fewer than ten atoms.", "run_times": ["r²SCAN and HSE06 on the channel's crystal (4 atoms): 11 s on 16 vCPUs (Intel Xeon).", "melt, quench and vibrations of the glass with PET-MAD, 6 runs (119 atoms): 1,341 to 2,160 s each on 4 vCPUs (AMD EPYC, Intel Xeon).", "r²SCAN relaxation of the glass in the DFT code, 6 runs (119 atoms): 107 to 405 s each on 16 vCPUs (AMD EPYC, Intel Xeon).", "levels of the glass in the DFT code, once with HSE06 and twice with dielectric-dependent PBE0, 6 runs (119 atoms): 224 to 442 s each on 16 vCPUs (AMD EPYC, Intel Xeon).", "melt and quench of the insulator on the channel with PET-MAD, 10 runs (303 atoms): 1,388 to 3,026 s each on 16 vCPUs (AMD EPYC).", "r²SCAN relaxation of the stack in the DFT code, 10 runs (393 atoms): 323 to 1,605 s each on 16 vCPUs (Intel Xeon)."]}